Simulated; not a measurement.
{"formula": "C6H18I2N2", "space_group": "P2_1/c", "property": "spin–orbit splittings at the band edges", "method": {"name": "r²SCAN with spin–orbit coupling", "program": "dft", "known_error": "In our tests on 11 semiconductors with no atom heavier than tellurium, r²SCAN's split-off energies were typically 5% under the measured ones (in Carrier and Wei, arXiv:cond-mat/0403409), while its gaps are usually too narrow, and its spin splittings have had only one test against measurement (Sakano et al., arXiv:1205.3005)."}, "notes": ["The bands, and so the gap, were made self-consistent with spin–orbit coupling, with no atom moved.", "The crystal has an inversion, which with time reversal keeps every level twofold, so no band's spins are split.", "The remaining notes are on the crystal's structure and ground state.", "In a crystal of molecules, the gap in r²SCAN+rVV10 was typically 35 to 45% narrower than by G₀W₀ in our tests.", "With spin–orbit coupling a gap in r²SCAN+rVV10 is usually too narrow, so it needn't be nearer the real one than the gap without."], "caution": "Some of these results are doubtful; see the notes after them.", "structure": {"cell": {"a": 4.779, "b": 12.565, "c": 9.756, "beta": 90.5}, "sites": [["C", "4e", 0.0291, 0.0581, 0.3192], ["C", "4e", 0.0768, 0.0195, 0.0638], ["C", "4e", 0.1056, 0.5135, 0.3094], ["H", "4e", 0.1015, 0.5438, 0.0916], ["H", "4e", 0.1215, 0.7139, 0.2067], ["H", "4e", 0.1476, 0.1014, 0.0462], ["H", "4e", 0.1533, 0.2035, 0.4017], ["H", "4e", 0.1598, 0.0694, 0.7874], ["H", "4e", 0.2, 0.199, 0.2334], ["H", "4e", 0.2356, 0.0239, 0.3387], ["H", "4e", 0.2659, 0.5285, 0.5802], ["H", "4e", 0.3041, 0.5549, 0.3287], ["N", "4e", 0.0661, 0.1762, 0.311], ["I", "4e", 0.4448, 0.7035, 0.9165]], "relaxed_in": "r²SCAN+rVV10", "starting_structure": "a measured one from the Crystallography Open Database"}, "values": {"r²SCAN_gap_without_the_coupling_eV": 4.95, "r²SCAN_gap_with_the_coupling_eV": 4.71, "valence_top_at": "Γ", "conduction_bottom_at": "Γ", "valence_spin_splitting_meV": 0, "valence_spin_splitting_coefficient_α_eV_Å": 0, "conduction_spin_splitting_meV": 0, "conduction_spin_splitting_coefficient_α_eV_Å": 0}, "ground_state": {"method": "r²SCAN+rVV10", "program": "dft", "energy_above_hull_meV_per_atom": 54, "magnetic_order": "none"}, "notes_on_the_results": {"notes": ["Without the coupling, the valence edge at Γ has three levels within 114 meV. With it, the second pair of levels there lies 34 meV lower than the first, and the third 137 meV lower. The closest fit to one threefold level has a split-off energy of 68 meV. That doesn't count as a value, since without the coupling another level lies only 32 meV beyond them, and may be among those pairs.", "Without the coupling, the conduction edge isn't a threefold level that lies clear of the other bands, so it gets no split-off energy."]}, "run_times": {"this_property": ["r²SCAN single point, 2 runs (56 atoms): 13 s (16 k-points) and 14 s (64 k-points) on 16 vCPUs (Intel Xeon).", "r²SCAN single point with band energies, 2 runs (56 atoms, 16 k-points): 10 s (bands at 5 k-points) and 36 s (bands at 74 k-points) on 16 vCPUs (Intel Xeon).", "r²SCAN+SOC single point with band energies (56 atoms, 16 k-points, with a search for the band edges over many further k-points): 23 s on 16 vCPUs (Intel Xeon).", "Together these used 26 vCPU-minutes."]}}